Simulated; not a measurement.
{"material": "amorphous Al₀.₉Pr₀.₁O₁.₅ on 4H-SiC", "family": "amorphous insulators on GaN and silicon carbide", "design": {"channel": "4H-SiC", "host": "Al", "guest": "Pr", "share": 0.1, "nitrogen": 0}, "what": "one cell of amorphous Al₀.₉Pr₀.₁O₁.₅", "formula": "Al43Pr5O72", "method": "Quenched from the melt with the learned potential PET-MAD, which also gave the vibrations, and relaxed with its cell in r²SCAN (our DFT code). The gap with vibrations is from one snapshot, so its difference from the gap at rest is noisy. A gap is at Γ. It passes over one filled level for every 20 anions, and up to as many empty ones that are spread over fewer than ten atoms. Our DFT code is version 0.2.0, and VASP is version 6.6.1, in our patched build r10. PET-MAD gives forces in two ways, as the gradient of its energy and by a quicker direct prediction, which needn't agree with it. This cell was quenched with the gradient, and the glasses in the method's own check against measurements with the direct forces. The optical permittivity is from r²SCAN in VASP.", "check_against_measurements": {"summary": "Barriers for holes were compared with 18 photoemission values from three groups, mostly of simple oxides on GaN. A change of insulator within one group's values was 0.63 eV off, against 1.03 eV for predicting no change, but among the metal oxides alone it was hardly better than predicting no change. Barriers for electrons failed the same check (1.6 eV off, no better than no change), and oxynitrides, the interface's own dipole and the other properties are unchecked.", "properties": {"barrier for holes": {"bar": "missed, with an error in a change of 0.63 eV, where 0.5 was allowed and predicting no change gives 1.03", "least_change_taken_as_resolved": "0.65 eV"}}, "failed": {"barrier for electrons": "an error in a change of 1.63 eV, against a bar of 0.50 and 1.60 for predicting no change"}}, "known_limit": "Against 12 measured cases on GaN and SiC, ten of this method's conduction edges were within about 0.8 eV, as often high as low. MgO's was about 3 eV too low, and that of an oxide of Al and Ti 1.5 eV too high. So a change in the barrier for electrons between insulators was no better than predicting none. Where our DFT code holds a lanthanide's 4f shell in the core, it uses pslibrary's PAW files with an added f projector. That projector was set by agreement with VASP, so a repeat in VASP isn't wholly independent.", "caveats": ["The learned potential treated Pr as La. DFT has Pr with its 4f shell in the core, so the edges leave out any 4f levels.", "By our own rule, a cell is partly crystallised if its cations' strongest Bragg peak is over half a perfect crystal's. Glassy ones have 0.15 to 0.4 of it, and some lie between.", "The hybrid's gaps of these glasses can miss those of real films by about 2 eV either way. Silica's is 9.9 eV against a measured 8.9 (Afanas'ev and Stesmans, 2000), and MgO's barriers on GaN are 2.3 eV for holes and 0.1 for electrons, against a measured 1.2 and 2.8 (Supardan and colleagues, 2019)."], "quench_ps": 13.8, "partly_crystallised": false, "density_g_cm3": 3.433, "optical_permittivity_zz": 2.823, "gap_ev": {"r2scan": 4.296, "hse06": 5.369, "dielectric_dependent_pbe0": 7.141, "dielectric_dependent_pbe0_with_vibrations": 7.07}, "cations": {"Al": {"anions_around": 4.326, "median_bond_angstrom": 1.788}, "Pr": {"anions_around": 6.4, "median_bond_angstrom": 2.434}}, "largest_force_left_ev_angstrom": 0.038, "structure_from_learned_potential": {"lattice_angstrom": [[11.334, 0.0, 0.0], [0.0, 11.334, 0.0], [0.0, 0.0, 11.334]], "sites_fractional": [["O", 0.6004, 0.8216, 0.1577], ["Al", 0.1909, 0.4753, 0.7779], ["O", 0.5755, 0.2045, 0.092], ["O", 0.6589, 0.5668, 0.8966], ["Al", 0.688, 0.8473, 0.0361], ["O", 0.3817, 0.3176, 0.9869], ["Al", 0.708, 0.2468, 0.1695], ["Pr", 0.375, 0.8171, 0.8794], ["O", 0.5831, 0.4851, 0.6716], ["Al", 0.1667, 0.7308, 0.3588], ["O", 0.2899, 0.3773, 0.4263], ["O", 0.2646, 0.0265, 0.612], ["O", 0.0222, 0.9875, 0.3952], ["Pr", 0.7754, 0.9942, 0.3617], ["O", 0.5209, 0.3586, 0.3753], ["O", 0.0974, 0.1866, 0.2643], ["O", 0.4138, 0.8691, 0.4877], ["O", 0.8951, 0.9375, 0.1922], ["Al", 0.1086, 0.7303, 0.7394], ["Al", 0.0537, 0.3459, 0.549], ["O", 0.893, 0.5541, 0.2962], ["O", 0.9164, 0.345, 0.6175], ["O", 0.8168, 0.631, 0.5246], ["O", 0.3705, 0.5874, 0.5424], ["O", 0.173, 0.8312, 0.4803], ["Al", 0.6941, 0.4693, 0.7789], ["Al", 0.3573, 0.3177, 0.8331], ["O", 0.3256, 0.6995, 0.0898], ["Al", 0.03, 0.4733, 0.3099], ["Al", 0.8488, 0.5032, 0.1485], ["O", 0.3214, 0.6984, 0.3401], ["Al", 0.5076, 0.0951, 0.8004], ["O", 0.7604, 0.3384, 0.8233], ["Al", 0.4421, 0.5605, 0.6859], ["Al", 0.0192, 0.8947, 0.2691], ["O", 0.2023, 0.8517, 0.7658], ["O", 0.8325, 0.5253, 0.7329], ["Al", 0.8027, 0.1826, 0.8238], ["O", 0.5232, 0.6349, 0.3065], ["Al", 0.513, 0.9722, 0.5599], ["O", 0.2081, 0.3033, 0.7905], ["O", 0.4912, 0.9719, 0.714], ["O", 0.1535, 0.0815, 0.8529], ["Al", 0.1673, 0.0308, 0.0039], ["O", 0.2175, 0.889, 0.9984], ["Al", 0.0936, 0.2285, 0.8643], ["O", 0.7207, 0.6094, 0.145], ["Al", 0.6289, 0.7089, 0.8178], ["O", 0.1574, 0.4481, 0.6086], ["Al", 0.2472, 0.138, 0.2475], ["Al", 0.393, 0.6303, 0.2116], ["O", 0.863, 0.0574, 0.9071], ["O", 0.6923, 0.2973, 0.5195], ["O", 0.9978, 0.7649, 0.3635], ["O", 0.2729, 0.0616, 0.3764], ["Al", 0.8757, 0.0365, 0.0645], ["Al", 0.24, 0.5101, 0.4885], ["O", 0.3326, 0.4803, 0.2093], ["O", 0.4843, 0.6849, 0.7649], ["O", 0.2118, 0.4866, 0.9779], ["O", 0.726, 0.3973, 0.1208], ["O", 0.1567, 0.8327, 0.2318], ["Al", 0.6365, 0.5193, 0.048], ["Al", 0.1882, 0.7707, 0.091], ["O", 0.0402, 0.4564, 0.8341], ["O", 0.0166, 0.3601, 0.4039], ["O", 0.9526, 0.243, 0.8137], ["Al", 0.0584, 0.4535, 0.9986], ["Pr", 0.3165, 0.2164, 0.5653], ["O", 0.3669, 0.2392, 0.2243], ["Al", 0.9117, 0.391, 0.7702], ["Al", 0.6107, 0.0876, 0.998], ["Al", 0.8736, 0.6792, 0.3879], ["O", 0.9122, 0.5379, 0.0087], ["O", 0.855, 0.8604, 0.5273], ["O", 0.6732, 0.1762, 0.304], ["O", 0.0199, 0.716, 0.608], ["O", 0.8533, 0.1883, 0.1336], ["O", 0.4327, 0.2169, 0.7492], ["O", 0.0004, 0.4104, 0.166], ["Al", 0.7115, 0.7768, 0.5335], ["Al", 0.1594, 0.9903, 0.7198], ["O", 0.1117, 0.2021, 0.5358], ["Al", 0.0338, 0.1479, 0.4097], ["Al", 0.4398, 0.7113, 0.4497], ["O", 0.136, 0.5721, 0.3801], ["O", 0.8816, 0.157, 0.4423], ["O", 0.7135, 0.0009, 0.0667], ["Al", 0.8226, 0.2283, 0.5654], ["O", 0.5972, 0.8273, 0.9109], ["O", 0.6506, 0.1281, 0.8554], ["O", 0.0797, 0.2901, 0.0068], ["O", 0.0618, 0.6997, 0.052], ["O", 0.8211, 0.7922, 0.9843], ["O", 0.0252, 0.9582, 0.6521], ["O", 0.7381, 0.7449, 0.7053], ["O", 0.2143, 0.6273, 0.7694], ["Al", 0.2763, 0.9451, 0.478], ["Al", 0.8822, 0.6599, 0.6742], ["Al", 0.0116, 0.2283, 0.134], ["Al", 0.6458, 0.7076, 0.2412], ["O", 0.3605, 0.456, 0.7663], ["O", 0.5785, 0.6902, 0.5226], ["O", 0.5029, 0.1207, 0.4988], ["O", 0.7978, 0.1251, 0.677], ["O", 0.4591, 0.0682, 0.9554], ["O", 0.9653, 0.7193, 0.8132], ["O", 0.2724, 0.1025, 0.0954], ["Al", 0.015, 0.8615, 0.5217], ["Al", 0.3451, 0.4641, 0.0499], ["O", 0.7422, 0.7539, 0.3528], ["O", 0.0347, 0.0718, 0.0708], ["Al", 0.5912, 0.2266, 0.4246], ["Al", 0.3838, 0.3694, 0.3054], ["Al", 0.9359, 0.692, 0.9667], ["Al", 0.4104, 0.1874, 0.0727], ["Pr", 0.8429, 0.9339, 0.7462], ["Pr", 0.6493, 0.4984, 0.4756], ["O", 0.4866, 0.5313, 0.0655], ["O", 0.6494, 0.9219, 0.5165]]}, "structure_after_r2scan": {"lattice_angstrom": [[11.214, -0.055, -0.168], [-0.055, 11.541, 0.108], [-0.168, 0.108, 11.277]], "sites_fractional": [["O", 0.5835, 0.806, 0.1443], ["Al", 0.1882, 0.4737, 0.7889], ["O", 0.5757, 0.205, 0.1011], ["O", 0.6628, 0.5674, 0.8832], ["Al", 0.6711, 0.844, 0.0261], ["O", 0.377, 0.3157, 0.9927], ["Al", 0.7149, 0.2512, 0.1689], ["Pr", 0.359, 0.7581, 0.8971], ["O", 0.5778, 0.4805, 0.6619], ["Al", 0.1742, 0.7359, 0.3662], ["O", 0.3029, 0.3844, 0.4351], ["O", 0.2658, 0.0287, 0.6258], ["O", 0.0206, 0.9824, 0.3955], ["Pr", 0.7831, 0.9987, 0.3597], ["O", 0.5292, 0.3588, 0.3651], ["O", 0.0944, 0.1798, 0.2666], ["O", 0.4125, 0.8796, 0.5055], ["O", 0.8898, 0.9324, 0.1927], ["Al", 0.1053, 0.7297, 0.7436], ["Al", 0.0594, 0.3443, 0.5485], ["O", 0.8905, 0.5568, 0.2957], ["O", 0.9237, 0.3388, 0.6168], ["O", 0.8115, 0.6372, 0.5181], ["O", 0.3598, 0.595, 0.5532], ["O", 0.1772, 0.8313, 0.4893], ["Al", 0.6948, 0.4684, 0.7697], ["Al", 0.3564, 0.3157, 0.8371], ["O", 0.3117, 0.6907, 0.103], ["Al", 0.0339, 0.4847, 0.3075], ["Al", 0.8545, 0.5118, 0.1418], ["O", 0.335, 0.7071, 0.3495], ["Al", 0.5094, 0.1025, 0.8026], ["O", 0.7604, 0.3383, 0.8145], ["Al", 0.4408, 0.5516, 0.6875], ["Al", 0.0186, 0.891, 0.2682], ["O", 0.2034, 0.8459, 0.7758], ["O", 0.8333, 0.5218, 0.7201], ["Al", 0.8001, 0.1802, 0.8233], ["O", 0.5375, 0.6051, 0.287], ["Al", 0.5255, 0.9843, 0.5548], ["O", 0.2046, 0.3028, 0.7988], ["O", 0.5238, 0.993, 0.7063], ["O", 0.153, 0.0792, 0.8592], ["Al", 0.1751, 0.0225, 0.0076], ["O", 0.2332, 0.8869, 0.0054], ["Al", 0.0924, 0.2248, 0.8709], ["O", 0.7254, 0.613, 0.1291], ["Al", 0.6256, 0.7095, 0.8087], ["O", 0.1588, 0.4485, 0.6143], ["Al", 0.2476, 0.1369, 0.2543], ["Al", 0.3925, 0.6294, 0.2251], ["O", 0.8586, 0.0503, 0.9037], ["O", 0.6998, 0.3035, 0.515], ["O", 0.0003, 0.7647, 0.3657], ["O", 0.2688, 0.0656, 0.3896], ["Al", 0.8684, 0.0224, 0.0594], ["Al", 0.2383, 0.5084, 0.4936], ["O", 0.3396, 0.48, 0.2074], ["O", 0.4813, 0.6803, 0.7511], ["O", 0.2089, 0.4853, 0.9777], ["O", 0.732, 0.4002, 0.117], ["O", 0.1634, 0.84, 0.242], ["Al", 0.6366, 0.521, 0.036], ["Al", 0.1845, 0.7794, 0.1016], ["O", 0.0363, 0.4508, 0.8373], ["O", 0.0292, 0.3734, 0.4032], ["O", 0.9498, 0.2397, 0.8174], ["Al", 0.0543, 0.4505, 0.0021], ["Pr", 0.3259, 0.2132, 0.5634], ["O", 0.3635, 0.2404, 0.2315], ["Al", 0.9106, 0.3869, 0.766], ["Al", 0.6067, 0.0934, 0.005], ["Al", 0.8723, 0.6804, 0.3818], ["O", 0.9149, 0.55, 0.0011], ["O", 0.8547, 0.8619, 0.5245], ["O", 0.6864, 0.1797, 0.3053], ["O", 0.0192, 0.7135, 0.6084], ["O", 0.8523, 0.1782, 0.1273], ["O", 0.4308, 0.2223, 0.7489], ["O", 0.0091, 0.4374, 0.161], ["Al", 0.71, 0.7785, 0.5193], ["Al", 0.1625, 0.9852, 0.7313], ["O", 0.1187, 0.2042, 0.5344], ["Al", 0.0405, 0.1376, 0.4148], ["Al", 0.4264, 0.7266, 0.4813], ["O", 0.1452, 0.5802, 0.3788], ["O", 0.8898, 0.1553, 0.4475], ["O", 0.7031, 0.9924, 0.0649], ["Al", 0.8259, 0.2276, 0.5649], ["O", 0.576, 0.8157, 0.9034], ["O", 0.6499, 0.1426, 0.8667], ["O", 0.0747, 0.285, 0.0151], ["O", 0.0434, 0.7363, 0.0625], ["O", 0.8069, 0.7999, 0.9676], ["O", 0.0278, 0.9518, 0.6552], ["O", 0.7349, 0.7469, 0.6982], ["O", 0.2094, 0.6264, 0.7843], ["Al", 0.2739, 0.9504, 0.4937], ["Al", 0.8779, 0.6604, 0.6709], ["Al", 0.0125, 0.2, 0.1286], ["Al", 0.6454, 0.6996, 0.2293], ["O", 0.359, 0.4559, 0.7757], ["O", 0.5748, 0.6942, 0.5096], ["O", 0.5073, 0.1275, 0.4891], ["O", 0.7921, 0.1244, 0.6754], ["O", 0.455, 0.0814, 0.9562], ["O", 0.9605, 0.7228, 0.8118], ["O", 0.2731, 0.0996, 0.1046], ["Al", 0.0155, 0.8573, 0.524], ["Al", 0.346, 0.4606, 0.0492], ["O", 0.7418, 0.7561, 0.3408], ["O", 0.0361, 0.0553, 0.0707], ["Al", 0.5998, 0.2317, 0.4185], ["Al", 0.3854, 0.3706, 0.3071], ["Al", 0.9266, 0.7026, 0.9655], ["Al", 0.409, 0.1882, 0.0786], ["Pr", 0.8395, 0.9326, 0.74], ["Pr", 0.6442, 0.5033, 0.4658], ["O", 0.4836, 0.5306, 0.033], ["O", 0.6488, 0.9222, 0.4969]]}, "run_times": ["r²SCAN and HSE06 on the channel's crystal in our DFT code (8 atoms): 8 s on 16 vCPUs (Intel Xeon).", "melt and quench of the insulator on the channel with PET-MAD, 10 runs (290 atoms): 682 to 1,990 s each on 16 vCPUs (AMD EPYC, Intel Xeon).", "r²SCAN relaxation of the stack in our DFT code, 10 runs (386 atoms): 260 to 548 s each on 16 vCPUs (Intel Xeon).", "melt, quench and vibrations of the glass with PET-MAD, on its energy's gradient, 6 runs (120 atoms): 4,096 to 5,014 s each on 4 vCPUs (AMD EPYC).", "r²SCAN relaxation of the glass in our DFT code, 6 runs (120 atoms): 87 to 189 s each on 16 vCPUs (AMD EPYC, Intel Xeon).", "levels of the glass in our DFT code, once with HSE06 and twice with dielectric-dependent PBE0, 6 runs (120 atoms): 158 to 333 s each on 16 vCPUs (AMD EPYC, Intel Xeon)."]}